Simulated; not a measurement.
{"formula": "MgCd2S3", "space_group": "Cmc2_1", "property": "Seebeck coefficient against doping and temperature", "of": {"carriers": "holes"}, "method": {"name": "Boltzmann equation at a constant relaxation time, on r²SCAN's bands with spin–orbit coupling", "program": "The DFT code and BoltzTraP2 26.3.1", "known_error": "In our only tests with gaps over 1 eV in r²SCAN, on three oxides and TiCoSb, whose gaps reach 2.2 eV, it fell short of all 14 measured coefficients, typically by a third."}, "notes": ["BoltzTraP2 interpolated the bands from 99 k-points that symmetry leaves distinct, and misses further points near the edges by about 1 meV.", "Each mass is that of one parabolic band with as many holes and the same conductivity or Seebeck coefficient.", "The values without an axis are for grains of all orientations side by side.", "While one sign of carrier conducts, the coefficient depends on how the relaxation time changes with energy, and not on its length. The second set of values has scattering in proportion to the density of states, which in doped crystals missed measurements by more, nearly always falling short, and sometimes had the wrong sign.", "Doping only moves the Fermi level in the static crystal's bands, which is crude at 10²¹ per cm³. Phonon drag and polarons are left out, and whether the crystal can be so doped or so heated isn't calculated.", "The remaining notes are on the crystal's structure and ground state.", "The gap in r²SCAN is typically 20 to 30% too narrow, by our tests."], "caution": "Some of these results are doubtful; see the notes after them.", "values": {"net_doping_per_cm3": [1e+18, 1e+19, 1e+20, 1e+21], "seebeck_coefficient_microvolt_per_K": {"300 K": [614, 418, 231, 87], "600 K": [719, 521, 326, 146], "900 K": [770, 572, 375, 185]}, "seebeck_coefficient_with_scattering_by_density_of_states_microvolt_per_K": {"300 K": [534, 338, 163, 55], "600 K": [649, 451, 259, 98], "900 K": [707, 509, 313, 133]}, "seebeck_coefficient_by_axis_microvolt_per_K": {"a": {"300 K": [613, 416, 230, 85], "600 K": [714, 516, 320, 139], "900 K": [762, 564, 366, 175]}, "b": {"300 K": [610, 413, 227, 87], "600 K": [716, 518, 323, 145], "900 K": [768, 569, 372, 182]}, "c": {"300 K": [621, 424, 237, 90], "600 K": [727, 529, 333, 153], "900 K": [780, 582, 384, 195]}}, "conductivity_over_relaxation_time_1e18_per_ohm_m_s": {"300 K": [0.017, 0.17, 1.7, 17], "600 K": [0.016, 0.16, 1.6, 16], "900 K": [0.015, 0.15, 1.5, 15]}, "conductivity_over_relaxation_time_by_axis_1e18_per_ohm_m_s": {"a": {"300 K": [0.016, 0.16, 1.6, 16], "600 K": [0.016, 0.16, 1.6, 15], "900 K": [0.014, 0.14, 1.4, 13]}, "b": {"300 K": [0.018, 0.18, 1.7, 17], "600 K": [0.017, 0.17, 1.7, 16], "900 K": [0.016, 0.16, 1.6, 15]}, "c": {"300 K": [0.016, 0.16, 1.6, 17], "600 K": [0.017, 0.17, 1.7, 17], "900 K": [0.016, 0.16, 1.6, 16]}}, "fermi_level_below_the_valence_band_top_eV": {"300 K": [-0.11, -0.05, 0.02, 0.14], "600 K": [-0.29, -0.17, -0.05, 0.11], "900 K": [-0.49, -0.31, -0.13, 0.08]}, "conductivity_mass_in_electron_masses": {"300 K": [1.7, 1.7, 1.7, 1.7], "600 K": [1.7, 1.7, 1.7, 1.8], "900 K": [1.8, 1.8, 1.8, 1.9]}, "seebeck_mass_in_electron_masses": {"300 K": [2.6, 2.6, 2.7, 3.1], "600 K": [2.9, 2.9, 2.9, 2.9], "900 K": [2.8, 2.8, 2.8, 2.8]}, "highest_power_factor_over_relaxation_time_1e10_W_per_m_K2_s": {"300 K": 13, "600 K": 34, "900 K": 50}, "doping_at_that_power_factor_per_cm3": {"300 K": 7e+20, "600 K": 1e+21, "900 K": 1e+21}, "seebeck_coefficient_at_that_power_factor_microvolt_per_K": {"300 K": 110, "600 K": 146, "900 K": 185}, "gap_of_these_bands_eV": 2.39}, "structure": {"cell": {"a": 12.341, "b": 7.125, "c": 6.669}, "sites": [["Mg", "4a", 0, 0.1645, 0], ["Cd", "8b", 0.1652, 0.3313, 0.4989], ["S", "4a", 0, 0.1559, 0.3675], ["S", "8b", 0.1617, 0.3289, 0.8817]], "relaxed_in": "r²SCAN", "starting_structure": "a calculated one from the Alexandria database"}, "ground_state": {"method": "r²SCAN", "program": "dft", "energy_above_hull_meV_per_atom": 8, "magnetic_order": "none"}, "notes_on_the_results": {"notes": ["The bands have a gap of 2.39 eV, against a gap of 2.41 eV without spin–orbit coupling.", "Within 0.3 eV of their top, the valence bands have maxima at Γ (one valley, shared by 2 bands) and at Γ (one valley, 0.06 eV lower).", "The highest power factor is sought among the dopings of 10¹⁷ to 10²¹ per cm³ that give the coefficient the carriers' own sign, and leave the Fermi level within 0.5 eV of the gap. At 600 and 900 K it is still rising at one of those limits."]}, "run_times": {"this_property": ["r²SCAN+SOC single point with band energies, 3 runs (12 atoms, 36 k-points): from 21 s (bands at 32 k-points) to 34 s (bands at 58 k-points) on 16 vCPUs (AMD EPYC), summing to 77 s.", "BoltzTraP2, band interpolation and Boltzmann transport (12 atoms, 22 bands, 99 irreducible k-points): 7 s on 4 vCPUs (AMD EPYC).", "BoltzTraP2, band interpolation and search for valleys (12 atoms, 22 bands, 99 irreducible k-points): 3 s on 4 vCPUs (AMD EPYC).", "Together these used 21 vCPU-minutes."]}}